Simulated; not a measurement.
{"formula": "Zn2SiO4", "space_group": "R-3", "property": "relaxed structure and ground state", "method": {"name": "PBEsol", "program": "VASP 6.6.1", "in_general": "The crystal is relaxed with density functional theory in VASP, a plane-wave PAW code, using PBEsol, a GGA functional, with spin. DFT starts from a learned potential's guess (PET-MAD or PET-OMat) where that lies near the starting structure, and from the starting structure too where the guess goes far. A few collinear magnetic orders are tried wherever a moment survives, and the relaxation keeps the starting symmetry unless such an order lowers it. All this is at 0 K, for perfectly ordered crystals, without zero-point energy, spin–orbit coupling, a Hubbard U or long-range dispersion forces. VASP gives the energies, forces and stresses, and our own optimiser moves the atoms and the cell, with the stress corrected for the finite cutoff."}, "structure": {"cell": {"a": 13.966, "c": 9.285}, "sites": [["Zn", "18f", 0.0168, 0.2096, 0.0843], ["Zn", "18f", 0.0224, 0.2144, 0.4183], ["Si", "18f", 0.0155, 0.2113, 0.7503], ["O", "18f", 0.0031, 0.3222, 0.7483], ["O", "18f", 0.0775, 0.2061, 0.8973], ["O", "18f", 0.0822, 0.2075, 0.606], ["O", "18f", 0.1045, 0.2155, 0.2496]], "relaxed_in": "PBEsol", "starting_structure": "a measured one from the Crystallography Open Database", "before_relaxation": {"space_group": "R-3", "cell": {"a": 13.948, "c": 9.315}, "sites": [["Zn", "18f", 0.0174, 0.2091, 0.0846], ["Zn", "18f", 0.0231, 0.215, 0.4186], ["Si", "18f", 0.0161, 0.2116, 0.7506], ["O", "18f", 0.0042, 0.322, 0.751], ["O", "18f", 0.0773, 0.2056, 0.8964], ["O", "18f", 0.0836, 0.2092, 0.6074], ["O", "18f", 0.106, 0.2164, 0.2505]]}}, "values": {"volume_Å3_per_atom": 12.45, "density_g_per_cm3": 4.25, "formation_energy_eV_per_atom": -2.09, "band_gap_eV": 2.84, "least_direct_gap_eV": 2.84, "magnetic_order": "none"}, "measured": ["Measured at an unlisted temperature: a = 13.948 Å and c = 9.315 Å (Klaska et al., Acta Crystallographica B, 1978; COD 9007627). The relaxed volume is 0.1% smaller. In the measured cell, the relaxed fractional coordinates put every atom within 0.03 Å of its measured place."], "notes_on_the_results": {"notes": ["Relaxed Zn₂SiO₄: space group R-3, 42 atoms in the primitive cell, 12.45 Å³ per atom, 4.25 g/cm³", "Neighbours: Zn1 and Zn2 have 4 O at 1.94 to 1.98 Å [ZnO₄ tetrahedron, angles 104 to 117°]. Si has 4 O (2 at 1.64 and 2 at 1.65 Å) [SiO₄ tetrahedron]. O1, O2, O3 and O4 have 1 Si at 1.64 to 1.65 Å and 2 Zn at 1.94 to 1.98 Å. The shortest Zn–Si distance is 3.08 Å and Zn–Zn 3.10 Å.", "Formation energy: −2.090 eV per atom, from hcp Zn (space group P6_3/mmc), Si (space group Fd-3m) and O₂ molecules.", "Magnetism: no moments survive from a start with parallel spins.", "Band gap (PBEsol): 2.84 eV, direct, at Γ."]}, "run_times": {"this_calculation": ["The learned potential PET-MAD, first guess at the structure, which DFT may not use (42 atoms): 16 s on 4 vCPUs (AMD EPYC).", "VASP, PBEsol single point, 2 runs (42 atoms): 2.0 min (3×3×3 k-mesh, spin-polarised, light settings) and 5.5 min (54 k-points) on 32 vCPUs (AMD EPYC).", "The learned potential PET-OMat, finite-difference Hessian to precondition DFT's relaxation (42 atoms): 13 s on 4 vCPUs (AMD EPYC).", "VASP, PBEsol relaxation (42 atoms, 3×3×3 k-mesh, 3 steps): 4.9 min on 32 vCPUs (AMD EPYC).", "VASP, PBEsol single point with band energies (42 atoms, 3×3×3 k-mesh, bands at 50 k-points): 12 min on 32 vCPUs (AMD EPYC).", "Together these used 13 vCPU-hours."]}}